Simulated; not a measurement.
{"formula": "Hf2TiNi4Si4", "space_group": "Immm", "property": "orbital make-up of the electronic states", "method": {"name": "r²SCAN, with Löwdin's projections of the states", "program": "our DFT code", "known_error": "In our tests on 61 crystals, our DFT code and VASP agreed within 0.05 eV on a centre and 1 point on a share nine times in ten, but another choice of orbitals often changes a share by 10 to 60% of itself, and typically moves a centre by 0.1 eV, or by 0.3 for an early metal's d and 0.7 for a metal's p."}, "notes": ["Our DFT code projects the states on free atoms' orbitals, made orthogonal by Löwdin's method, and our own script averages over energy, so counts and shares are approximate.", "A shell's centre is the mean energy of the middle 80% of its filled states, over all its element's atoms, and its marks are the means around their 10% and 90% points. Its count includes its share of the bonds, so a formally empty shell has one too.", "Energies are from the Fermi level, and states are counted down to −12 eV, or −17 for Hf 5d, Ti 3d and Si 3p. A shell may have gaps between its marks, so its centre is a mean and needn't be a level. Weight in a distant band can pull a mark far out, and the centre too.", "Densities of states are of both spins, and are converged to about 5%, except beside narrow peaks and in dips. Those at the Fermi level are averaged over about 0.1 eV, so beside a steep edge they take in its tail.", "The rest of the states lies in shells that aren't named, such as most elements' outer s, or in no orbital, as between the atoms. Most metals' empty p shells aren't projected on, so their neighbours' counts and shares take in part of that weight.", "These states are calculated without spin–orbit coupling, which would split Hf 5d."], "structure": {"cell": {"a": 3.818, "b": 6.266, "c": 12.468}, "sites": [["Hf", "4i", 0, 0, 0.3738], ["Ti", "2b", 0, 0.5, 0.5], ["Ni", "8l", 0, 0.1998, 0.1771], ["Si", "4g", 0, 0.2994, 0], ["Si", "4j", 0.5, 0, 0.2102]], "relaxed_in": "r²SCAN", "starting_structure": "a calculated one from the Open Quantum Materials Database"}, "values": {"filled_shells": {"Hf 5d": {"electrons_per_atom": 3.2, "centre_eV": -3.37, "lower_mark_eV": -8.0, "upper_mark_eV": -0.9}, "Ti 3d": {"electrons_per_atom": 3.0, "centre_eV": -2.02, "lower_mark_eV": -5.3, "upper_mark_eV": -0.4}, "Ni 3d": {"electrons_per_atom": 8.9, "centre_eV": -2.68, "lower_mark_eV": -4.4, "upper_mark_eV": -1.2}, "Si 3p": {"electrons_per_atom": 3.1, "centre_eV": -4.03, "lower_mark_eV": -6.8, "upper_mark_eV": -1.3}}, "states_at_the_fermi_level_per_eV_per_atom": 0.21, "mean_states_per_eV_per_atom_in_ranges_from_the_fermi_level": {"−1.5 to 0 eV": 0.58, "−0.3 to 0 eV": 0.17, "0 to 0.3 eV": 0.44, "0 to 1.5 eV": 0.49}, "shares_at_the_fermi_level_percent": {"Ni 3d": 46, "Si 3p": 19, "Hf 5d": 18, "Ti 3d": 11, "the rest": 7}, "states_at_the_fermi_level_per_eV_per_atom_of_its_element": {"Hf 5d": 0.21, "Ti 3d": 0.26, "Ni 3d": 0.26, "Si 3p": 0.11}}, "ground_state": {"method": "r²SCAN", "program": "our DFT code", "energy_above_hull_meV_per_atom": 16, "magnetic_order": "none"}, "notes_on_the_results": {"notes": ["Within 1.5 eV of the Fermi level the density of states, per eV and atom and averaged over about 0.1 eV, is highest (0.98) at the lower end of that range. Within 1.5 eV of the Fermi level it is lowest (0.13) at −0.10 eV."]}, "run_times": {"this_property": ["Our DFT code, r²SCAN single point with density of states (11 atoms, 10×10×10 k-mesh, 18×18×18 k-mesh for the density of states): 86 s on 16 vCPUs (AMD EPYC)."]}}